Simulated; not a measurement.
{"formula": "Ca2SiS4", "space_group": "Fddd", "property": "band gap", "method": {"name": "HSE06, without phonons or spin–orbit coupling, but for the values that name the coupling", "program": "dft", "known_error": "In our tests on 150 semiconductors to which it gave 1 to 4 eV, HSE06 missed the measured gap by 0.3 eV on average, and was up to about 1 eV too narrow in ionic ones."}, "notes": ["HSE06's band edges were sought on its k-mesh, at points where the ground state's bands lie at or near their edges, and where its own levels pointed to a narrower gap. So a place that symmetry doesn't fix is usually taken from those bands, and is only rough.", "Coordinates of k are in the reciprocal axes of the conventional cell."], "caution": "The crystal's structure or ground state is in some doubt; see the notes after the results.", "structure": {"origin_choice": 2, "cell": {"a": 7.457, "b": 12.039, "c": 15.099}, "sites": [["Ca", "16f", 0.125, 0.4269, 0.125], ["Si", "8a", 0.125, 0.125, 0.125], ["S", "32h", 0.0384, 0.2646, 0.4497]], "relaxed_in": "r²SCAN", "starting_structure": "a calculated one from the Alexandria database"}, "values": {"band_gap_eV": 3.72, "gap_type": "indirect", "valence_top_at": "near k = (0, 0.53, 0)", "conduction_bottom_at": "Γ", "least_direct_gap_eV": 3.88, "least_direct_gap_at": "Γ", "band_gap_with_spin_orbit_eV": 3.72}, "ground_state": {"method": "r²SCAN", "program": "dft", "energy_above_hull_meV_per_atom": 54, "band_gap_eV": 3.01, "magnetic_order": "none"}, "notes_on_the_results": {"notes": ["At their nearest, the two edges' k-points lie 0.28 Å⁻¹ apart.", "Spin–orbit coupling doesn't change the gap in r²SCAN on this structure, and so is taken not to change HSE06's.", "The remaining notes are on the crystal's structure and ground state.", "The crystal lies 54 meV per atom above another structure of this formula, one from the Materials Project in space group Pnma."]}, "run_times": {"this_property": ["HSE06 single point with band energies (14 atoms, 3×3×3 k-mesh, bands at 7 k-points): 16 s on 16 vCPUs (AMD EPYC).", "r²SCAN+SOC single point with band energies (14 atoms, 32 k-points, with a search for the band edges over many further k-points): 15 s on 16 vCPUs (AMD EPYC).", "Together these used 8.3 vCPU-minutes.", "Of these, the runs added for a study of the band edges with spin–orbit coupling (methods run: r²SCAN+SOC) used 4.0 vCPU-minutes.", "A calculation may also rest on runs that weren't added for it."]}}